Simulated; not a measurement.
{"formula": "AgBiSCl2", "space_group": "Cmcm", "property": "point defect", "of": {"defect": "F on S's site"}, "method": {"name": "HSE06 supercell at one k-point, with the atoms held where r²SCAN left them after a search in PBEsol, and corrected for its size", "program": "VASP 6.6.1, with our DFT code for the band gap and the permittivities, and pydefect 0.10.1 for the correction"}, "notes": ["Charges from +1 to −1 were calculated, in a supercell of 50 atoms whose images lie 11.3 Å apart. There, at one mean-value k-point, away from Γ, VASP relaxed eleven defect structures with PBEsol, and then, with r²SCAN, the best at each charge that the defect held. A relaxation stops, often at its first step in the second functional, once it is predicted to gain under 4 meV more in the first or 8 meV in the second, and that gain is counted. One that runs out of steps may have up to 50 meV left. The size correction (after Kumagai and Oba) uses a static permittivity taken as 14 to 166 by axis. In our DFT code's perturbation theory with r²SCAN a polar vibration is too near zero in frequency to fix the permittivity, and that vibration is taken as real and very soft.", "Only the nearest neighbours are listed, so longer bonds may be left out.", "The remaining notes are on the crystal's structure and ground state.", "r²SCAN puts Cu's and Ag's filled d levels too high, so such a compound's gap is typically 1 to 2 eV too narrow, and can close.", "With spin–orbit coupling a gap in r²SCAN is usually too narrow, so it needn't be nearer the real one than the gap without."], "caution": "Some of these results are doubtful; see the notes after them.", "values": {"host_band_gap_eV": 1.96, "stable_charges": null, "transition_levels": [{"charges": "+1/-1", "above_valence_band_eV": null, "below_conduction_band_eV": null}]}, "structure": {"cell": {"a": 4.022, "b": 13.846, "c": 8.741}, "sites": [["Ag", "4a", 0, 0, 0], ["Bi", "4c", 0, 0.2911, 0.25], ["S", "4c", 0, 0.9186, 0.25], ["Cl", "8f", 0, 0.3427, 0.5614]], "relaxed_in": "r²SCAN", "starting_structure": "a measured one from the Crystallography Open Database"}, "ground_state": {"method": "r²SCAN", "program": "our DFT code", "energy_above_hull_meV_per_atom": 0, "magnetic_order": "none"}, "notes_on_the_results": {"notes": ["VASP then ran HSE06 on four of the defect's structures and on the perfect cell, with the atoms held. Those are the states that were stable in r²SCAN or might become so, and the hybrid hasn't tested any other charge. The valence-band top is the perfect cell's highest level, moved by r²SCAN's step from its k-point to the true top, and the gap of 2.0 eV is HSE06's by our DFT code. These values leave out spin–orbit coupling, which narrows the ground state's gap by 0.39 eV.", "As the Fermi level rises through the gap, the defect's charge seems to go from +1 to −1. (+1/−1) isn't settled: at a charge of 0, the study in r²SCAN, with self-interaction taken out, traps its electron, and the hybrid binds it less than that study does, and by under 0.6 eV if at all, on a structure from that study. Whatever that state's energy, the charges +1 and −1 cross 1.65 eV above the valence-band top and 0.31 eV below the conduction-band bottom, so the donor level is at least that deep. The charge of −1 may not be stable at all, since the state at a charge of 0 may lie lower.", "Counting from the valence-band top, the study from r²SCAN's energies, in the same gap, has (+1/0) at 1.55 eV; (0/−1) at 1.65 eV. That study's energy at a charge of 0 isn't plain r²SCAN's, whose self-interaction tends to spread a carrier. The trapped electron's energy is taken from its orbital, as calculated in the same structure without that carrier.", "At a charge of +1, it has 2 Bi at 2.36 Å and 2 Ag at 2.81 Å, where S had 2 Ag at 2.46 Å and 2 Bi at 2.68 Å, and lies 0.7 Å off the site. At a charge of −1, it has 1 Bi at 2.20 Å and 2 Ag at 2.41 to 2.46 Å, where S had 2 Ag at 2.46 Å and 2 Bi at 2.68 Å (of which 1 Bi is now 3.74 Å away), and lies 1.2 Å off the site.", "With self-interaction taken out, the study in r²SCAN traps an electron 0.41 eV from the conduction-band bottom, at a charge of 0. Methods can differ by half an eV or more on such a carrier, even on one structure.", "These further numbers aren't settled. A state at a charge of 0 isn't counted, since a carrier is bound less than in r²SCAN with its self-interaction taken out. If it is counted, then by HSE06's own states, at +1, 0 and −1, the metastable (+1/0) lies 0.17 eV below the conduction-band bottom."], "on_the_method": {"known_error": "Twenty donors' levels were 0.13 eV from measured ones on average, but the eight deeper than 0.1 eV were 0.3 off and the worst 1.2."}}, "run_times": {"this_property": ["Our DFT code, r²SCAN single point, 2 runs (10 atoms): 8 s (40 k-points) and 18 s (162 k-points) on 4 vCPUs (AMD EPYC).", "Our DFT code, HSE06 single point with band energies (10 atoms, 81 k-points, bands at 2 k-points): 68 s on 16 vCPUs (AMD EPYC).", "Our DFT code, r²SCAN single point with band energies (10 atoms, 96 k-points, bands at 4 k-points): 12 s on 4 vCPUs (Intel Xeon).", "Our DFT code, r²SCAN DFPT Γ-point phonons, permittivity and Born charges with their ground state (10 atoms, 120 k-points, further k-points of its own for the field's response): 61 s on 16 vCPUs (AMD EPYC).", "Our DFT code, r²SCAN DFPT Γ-point phonons with their ground state (10 atoms, 400 k-points): 73 s on 16 vCPUs (AMD EPYC).", "pydefect, finite-size charge corrections, 16 runs: 2 to 3 s each on 4 vCPUs, summing to 34 s.", "Its runs, timed or not, include those on the perfect crystal, and the semilocal search for the defect's structures."]}}